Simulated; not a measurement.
{"formula": "Nb2PdSe4S2", "space_group": "C2/m", "property": "relaxed structure and formation energy", "method": {"name": "r²SCAN+rVV10", "program": "dft", "known_error": "On layered crystals in our tests, it missed measured formation enthalpies by 0.08 eV per atom and volumes by 1.9% on average. Its competing phases and elements may have used any of our builds. Put on one zero, their energies agreed within 0.13 meV per atom in nine of ten, but about one magnetic run in fifty ended in another state."}, "notes": ["A learned potential took the relaxation's first steps, and DFT finished it. No distortion of lower symmetry was looked for, except any that an order of spins or orbitals brings, so the crystal may be unstable against one.", "The hull is built from a list of measured and predicted phases of these elements, in the same method. Most of those were relaxed by a learned potential and then loosely by DFT, which in a few left the potential's cell as it was.", "In our tests the cohesive energies of 22 transition metals missed by 0.4 eV per atom on average, and a compound carries its elements' errors in proportion.", "The states at the Fermi level are averaged over about 0.1 eV.", "A label such as Se1 counts that element's sites, in the structure's order.", "Our list of phases has no other structure of this formula, so none was compared."], "values": {"formation_energy_eV_per_atom": -0.866, "energy_above_hull_meV_per_atom": 7, "cohesive_energy_eV_per_atom": 4.75, "band_gap_eV": 0.0, "states_at_fermi_level_per_eV_per_atom": 0.18, "unenhanced_sommerfeld_coefficient_mJ_per_K2_per_mol_of_atoms": 0.41, "density_g_per_cm3": 5.78, "volume_Å3_per_atom": 21.47, "magnetic_order": "none", "dimensions_of_bonding": 2, "is_polar": false, "nearest_neighbours_Å": {"Pd–Se": 2.45, "Nb–S": 2.5}, "neighbours": {"Pd": "4 Se (2 at 2.45 and 2 at 2.46 Å) [PdSe₄ square, angles 86 to 94°]", "Nb": "3 S (2 at 2.50 and 1 at 2.61 Å) and 4 Se (2 at 2.61 and 2 at 2.63 Å)", "Se1": "1 Pd at 2.46 Å and 2 Nb at 2.63 Å", "Se2": "1 Pd at 2.45 Å and 2 Nb at 2.61 Å", "S": "3 Nb (2 at 2.50 and 1 at 2.61 Å)"}, "shortest_distances_of_other_pairs_Å": {"Pd–Nb": 3.34, "Pd–Pd": 3.36, "Nb–Nb": 3.36}, "lowest_mixture_of_other_formulas": [{"formula": "Nb2Pd3Se8", "space_group": "Pbam", "share_of_atoms": 0.481, "formation_energy_eV_per_atom": -0.716, "structure_is_from": "the Materials Project"}, {"formula": "NbS2", "space_group": "P6_3/mmc", "share_of_atoms": 0.333, "formation_energy_eV_per_atom": -1.225, "structure_is_from": "the Materials Project"}, {"formula": "Nb2Se9", "space_group": "P-1", "share_of_atoms": 0.136, "formation_energy_eV_per_atom": -0.589, "structure_is_from": "the Materials Project"}, {"formula": "NbSe3", "space_group": "P2_1/m", "share_of_atoms": 0.049, "formation_energy_eV_per_atom": -0.801, "structure_is_from": "the Materials Project"}], "energy_above_that_mixture_meV_per_atom": 7}, "structure": {"cell": {"a": 12.508, "b": 3.358, "c": 10.316, "beta": 116.9}, "sites": [["Pd", "2a", 0, 0, 0], ["Nb", "4i", 0.3153, 0, 0.7023], ["Se", "4i", 0.0079, 0, 0.2423], ["Se", "4i", 0.2194, 0, 0.1271], ["S", "4i", 0.3325, 0, 0.4598]], "relaxed_in": "r²SCAN+rVV10", "before_relaxation": {"source": "a calculated one from the Open Quantum Materials Database", "space_group": "C2/m", "cell": {"a": 13.505, "b": 3.367, "c": 10.751, "beta": 120.48}, "sites": [["Pd", "2a", 0, 0, 0], ["Nb", "4i", 0.3184, 0, 0.703], ["Se", "4i", 0.0123, 0, 0.238], ["Se", "4i", 0.2133, 0, 0.1327], ["S", "4i", 0.3259, 0, 0.4642]]}}, "notes_on_the_results": {"notes": ["Through its 4 Se, Pd shares edges with 4 Nb. Through its 4 Se and 3 S, Nb shares faces with 2 Nb, and edges with 2 Pd and 2 Nb.", "The strongest bonds, judged by their lengths, form layers, and the shortest contact between those is Se–Se at 3.48 Å.", "The formation energy is relative to fcc Pd (ferromagnetic in r²SCAN+rVV10, unlike the real metal; the moments lower that metal by about 10 meV per Pd atom), bcc Nb, trigonal Se and orthorhombic S₈.", "No lower state came from starting with parallel spins.", "It has no gap, as the valence and conduction bands overlap, by at least 0.52 eV."]}, "run_times": {"relaxation_and_ground_state": ["The learned potential PET-MAD, first guess at the structure, which DFT may not use (9 atoms): 12 s on 4 vCPUs (Intel Xeon).", "r²SCAN+rVV10 single point, 2 runs (9 atoms): 9 s (54 k-points, spin-polarised) and 11 s (225 k-points, light settings) on 4 vCPUs (AMD EPYC).", "r²SCAN+rVV10 single point, 2 runs (9 atoms, 225 k-points, spin-polarised, light settings): 8 to 10 s each on 16 vCPUs (AMD EPYC).", "r²SCAN+rVV10 relaxation, 3 runs (9 atoms): from 17 s (225 k-points, 6 steps) to 19 s (432 k-points, 4 steps) on 16 vCPUs, summing to 55 s.", "r²SCAN+rVV10 single point with band energies, 4 runs (9 atoms, 240 k-points): from 7 s (bands at 37 k-points) to 25 s (bands at 1,103 k-points) on 16 vCPUs, summing to 54 s.", "Together these used 36 vCPU-minutes."]}}